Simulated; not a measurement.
{"formula": "Tl3Mn2Cl7", "space_group": "I4/mmm", "property": "band gap", "method": {"name": "HSE06, without phonons or spin–orbit coupling, but for the values that name the coupling", "program": "dft", "known_error": "In our tests on 44 magnetic insulators of 3d metals, HSE06 missed the measured gap, mostly an edge of absorption, by 0.7 eV on average, and was usually too wide."}, "notes": ["Whether the gap is direct is judged in the zone of the magnetic cell, which is twice as large as the crystal's primitive cell and folds its bands.", "Excitations within a partly filled d shell can absorb light far below this gap.", "That is with the moments along c, and is only an estimate, since a magnet's band edges may be other states in the two methods.", "The remaining notes are on the crystal's structure and ground state.", "r²SCAN+U+rVV10 can choose the wrong magnetic order, or give one to a crystal that really has none."], "structure": {"cell": {"a": 4.98, "c": 25.605}, "sites": [["Tl", "2a", 0, 0, 0], ["Tl", "4e", 0, 0, 0.182], ["Mn", "4e", 0, 0, 0.4006], ["Cl", "2b", 0, 0, 0.5], ["Cl", "4e", 0, 0, 0.3038], ["Cl", "8g", 0, 0.5, 0.0952]], "relaxed_in": "r²SCAN+U+rVV10 (U = 1.7 eV on Mn)", "starting_structure": "a calculated one from the Alexandria database"}, "values": {"band_gap_eV": 4.67, "gap_type": "indirect", "least_direct_gap_eV": 4.76, "band_gap_with_spin_orbit_eV": 4.38, "sizes_of_the_largest_moments_within_atomic_spheres_μB": {"Mn": 4.43}}, "ground_state": {"method": "r²SCAN+U+rVV10", "program": "dft", "energy_above_hull_meV_per_atom": 16, "band_gap_eV": 3.96, "band_gap_with_spin_orbit_eV": 3.67, "magnetic_order": "antiferromagnetic"}, "notes_on_the_results": {"notes": ["The gap with spin–orbit coupling is HSE06's, less the 0.29 eV that the coupling takes from the gap in r²SCAN+U+rVV10 on this structure."]}, "run_times": {"this_property": ["HSE06 single point with band energies (24 atoms, 15 k-points, bands at 8 k-points, spin-polarised): 3.6 min on 16 vCPUs (Intel Xeon)."]}}